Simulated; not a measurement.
{"formula": "TlTbSe2", "space_group": "R-3m", "property": "Seebeck coefficient against doping and temperature", "of": {"carriers": "holes"}, "method": {"name": "Boltzmann equation at a constant relaxation time, on HSE06's bands without spin–orbit coupling, as our own script fitted them to its levels and r²SCAN's", "program": "Our DFT code and BoltzTraP2 26.3.1", "known_error": "In our only tests with gaps over 1 eV in r²SCAN, on three oxides and TiCoSb, whose gaps reach 2.2 eV, it fell short of all 14 measured coefficients, typically by a third. Those tests were with spin–orbit coupling."}, "notes": ["Each mass is that of one parabolic band with as many holes and the same conductivity or Seebeck coefficient.", "The values without an axis are for grains of all orientations side by side.", "While one sign of carrier conducts, the coefficient depends on how the relaxation time changes with energy, and not on its length. The second set of values has scattering in proportion to the density of states, which in doped crystals missed measurements by more, nearly always falling short, and sometimes had the wrong sign.", "The highest power factor is sought among the dopings of 10¹⁷ to 10²¹ per cm³ that give the coefficient the carriers' own sign, and leave the Fermi level within 0.5 eV of the gap.", "Doping only moves the Fermi level in the static crystal's bands, which is crude at 10²¹ per cm³. Phonon drag and polarons are left out, and whether the crystal can be so doped or so heated isn't calculated.", "The remaining notes are on the crystal's structure and ground state.", "Tb is calculated as trivalent, with its 4f electrons held in the core, so their moment and levels are left out. Its PAW file is pslibrary's, regenerated with an added f projector that was set by agreement with VASP.", "The gap in r²SCAN+rVV10 is typically 20 to 30% too narrow, by our tests.", "The ground state's values with spin–orbit coupling are our DFT code's without it, plus the changes that VASP finds in r²SCAN, since our DFT code can't add it with our PAW files that hold 4f electrons in the core."], "caution": "Some of these results are doubtful; see the notes after them.", "structure": {"cell": {"a": 4.147, "c": 23.076}, "sites": [["Tl", "3a", 0, 0, 0], ["Tb", "3b", 0, 0, 0.5], ["Se", "6c", 0, 0, 0.2356]], "relaxed_in": "r²SCAN+rVV10", "starting_structure": "a calculated one from the Materials Project"}, "values": {"net_doping_per_cm3": [1e+18, 1e+19, 1e+20, 1e+21], "seebeck_coefficient_microvolt_per_K": {"300 K": [329, 148, 42, null], "600 K": [421, 230, 83, null], "900 K": [478, 284, 119, null]}, "seebeck_coefficient_with_scattering_by_density_of_states_microvolt_per_K": {"300 K": [281, 107, 19, null], "600 K": [367, 178, 41, null], "900 K": [419, 226, 66, null]}, "seebeck_coefficient_by_axis_microvolt_per_K": {"a": {"300 K": [330, 150, 45, null], "600 K": [425, 234, 87, null], "900 K": [484, 290, 126, null]}, "c": {"300 K": [328, 147, 40, null], "600 K": [418, 227, 79, null], "900 K": [473, 279, 113, null]}}, "conductivity_over_relaxation_time_1e18_per_ohm_m_s": {"300 K": [0.11, 1.1, 8.8, null], "600 K": [0.1, 0.99, 8.6, null], "900 K": [0.095, 0.93, 8.3, null]}, "conductivity_over_relaxation_time_by_axis_1e18_per_ohm_m_s": {"a": {"300 K": [0.07, 0.69, 6.1, null], "600 K": [0.067, 0.66, 5.9, null], "900 K": [0.063, 0.63, 5.8, null]}, "c": {"300 K": [0.19, 1.8, 14, null], "600 K": [0.17, 1.7, 14, null], "900 K": [0.16, 1.5, 13, null]}}, "undoped_seebeck_coefficient_microvolt_per_K": {"900 K": 364}, "undoped_seebeck_coefficient_with_scattering_by_density_of_states_microvolt_per_K": {"900 K": 926}, "undoped_seebeck_coefficient_by_axis_microvolt_per_K": {"a": {"900 K": -12}, "c": {"900 K": 885}}, "undoped_conductivity_over_relaxation_time_1e18_per_ohm_m_s": {"900 K": 0.00026}, "undoped_conductivity_over_relaxation_time_by_axis_1e18_per_ohm_m_s": {"a": {"900 K": 0.00022}, "c": {"900 K": 0.00032}}, "undoped_carriers_of_each_sign_per_cm3": {"900 K": 1900000000000000.0}, "fermi_level_below_the_valence_band_top_eV": {"300 K": [-0.03, 0.05, 0.25, null], "600 K": [-0.12, 0.01, 0.24, null], "900 K": [-0.24, -0.05, 0.22, null]}, "conductivity_mass_in_electron_masses": {"300 K": [0.26, 0.27, 0.32, null], "600 K": [0.28, 0.28, 0.33, null], "900 K": [0.3, 0.3, 0.34, null]}, "seebeck_mass_in_electron_masses": {"300 K": [0.28, 0.28, 0.3, null], "600 K": [0.28, 0.29, 0.31, null], "900 K": [0.3, 0.3, 0.32, null]}, "highest_power_factor_over_relaxation_time_1e10_W_per_m_K2_s": {"300 K": 2.3, "600 K": 6.5, "900 K": 12}, "doping_at_that_power_factor_per_cm3": {"300 K": 1e+19, "600 K": 4e+19, "900 K": 8e+19}, "seebeck_coefficient_at_that_power_factor_microvolt_per_K": {"300 K": 136, "600 K": 134, "900 K": 130}, "gap_of_these_bands_eV": 1.71}, "ground_state": {"method": "r²SCAN+rVV10", "program": "our DFT code", "energy_above_hull_meV_per_atom": 0, "magnetic_order_without_4f_moments": "none"}, "notes_on_the_results": {"notes": ["The bands are r²SCAN's, corrected by a fit to HSE06's own levels at 58 k-points. Near the edges the fit misses a point that is left out of it by about 4 meV, on average.", "The bands have a gap of 1.71 eV, against a gap of 1.45 eV in r²SCAN. The 4f electrons of Tb are held in the core. That leaves out their moments, which would scatter the carriers, and their levels, which may lie in the gap and trap them.", "Within 0.3 eV of their top, the valence bands have maxima at the zone-boundary point k = (0, 0, 1.5) (one valley). Here k is in the reciprocal axes of the conventional cell. Valleys with a barrier of under 15 meV between them count as one. Where two bands cross, the interpolation can make the crossing look like a valley.", "These bands leave out spin–orbit coupling, which our DFT code can't give with the PAW files that we made to hold 4f in the core. It would change the coefficient wherever it splits or moves a band's edge. In VASP's r²SCAN, the bands have a gap of 1.42 eV with it, and a gap of 1.48 eV without.", "The sums count the calculated bands' states within 1.2 eV of the band edges, with BoltzTraP2's limit on the Fermi function's argument (fd._FD_XMAX) set to 60. For the second set, our script finds the mean squared velocity at each energy in bins of 0.005 meV, on up to eight randomly shifted k-meshes.", "BoltzTraP2 interpolated the bands from 427 k-points that symmetry leaves distinct, and misses further points near the edges by about 1 meV. As a check, the sums were repeated with those further points in the interpolation, with other random shifts. That changes the given tables of Seebeck coefficients and conductivities by 1% or less, with a coefficient's size taken as at least 86 μV/K and at most 500.", "The undoped values hang on the gap, and the coefficient above all on the assumption that electrons and holes have the same relaxation time. At 900 K they hold only for a perfect crystal, since a real one's defects can outnumber so few carriers. At 300 and 600 K so few carriers cross the gap that they aren't given.", "A null Seebeck coefficient at one doping is where the Fermi level would lie over 0.5 eV beyond the gap, which wasn't calculated."]}, "run_times": {"this_property": ["Our DFT code, r²SCAN single point, 2 runs (4 atoms): 5 s (100 k-points) and 6 s (392 k-points) on 4 vCPUs (AMD EPYC).", "Our DFT code, r²SCAN single point with band energies, 8 runs (4 atoms, 100 k-points): from 4 s (bands at 5 k-points) to 14 s (bands at 255 k-points) on 4 vCPUs (AMD EPYC), summing to 59 s.", "Gaussian-process model of a hybrid's correction to the bands, 3 runs: 1 to 2 s each on 4 vCPUs (AMD EPYC), summing to 4 s.", "Our DFT code, HSE06 single point with band energies, 2 runs (4 atoms, 64 k-points, light settings): 78 s (bands at 20 k-points) and 1.7 min (bands at 28 k-points) on 16 vCPUs (AMD EPYC).", "BoltzTraP2, band interpolation and Boltzmann transport, 2 runs (4 atoms, 4 bands): 14 s (467 irreducible k-points) and 15 s (427 irreducible k-points) on 4 vCPUs (AMD EPYC).", "BoltzTraP2, band interpolation and search for valleys (4 atoms, 4 bands, 427 irreducible k-points): 5 s on 4 vCPUs (AMD EPYC).", "Together these used 55 vCPU-minutes."]}}